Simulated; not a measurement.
{"formula": "Ag2Au3Zn7", "space_group": "P2/m", "property": "relaxed structure and formation energy", "method": {"name": "r²SCAN", "program": "dft", "known_error": "On alloys and other crystals with few anions or none in our tests, it missed measured formation enthalpies by 0.05 eV per atom and volumes by 1.5% on average. Its competing phases and elements may have used any of our builds. Put on one zero, their energies agreed within 0.13 meV per atom in nine of ten, but about one magnetic run in fifty ended in another state."}, "notes": ["A learned potential took the relaxation's first steps, and DFT finished it. No distortion of lower symmetry was looked for, except any that an order of spins or orbitals brings, so the crystal may be unstable against one.", "The values with spin–orbit coupling rest on a further run, with no atom moved. All the others leave it out.", "The hull is built from a list of measured and predicted phases of these elements, in the same method. Most of those were relaxed by a learned potential and then loosely by DFT, which in a few left the potential's cell as it was.", "In our tests the cohesive energies of 22 transition metals missed by 0.4 eV per atom on average, and a compound carries its elements' errors in proportion.", "The states at the Fermi level are averaged over about 0.1 eV.", "A label such as Au1 counts that element's sites, in the structure's order.", "The formation energy is relative to fcc Ag, fcc Au and hcp Zn.", "Our list of phases has no other structure of this formula, so none was compared."], "values": {"formation_energy_eV_per_atom": -0.076, "energy_above_hull_meV_per_atom": 90, "cohesive_energy_eV_per_atom": 2.27, "band_gap_eV": 0.0, "states_at_fermi_level_per_eV_per_atom": 0.22, "unenhanced_sommerfeld_coefficient_mJ_per_K2_per_mol_of_atoms": 0.51, "density_g_per_cm3": 10.85, "volume_Å3_per_atom": 16.13, "magnetic_order": "none", "formation_energy_with_spin_orbit_eV_per_atom": -0.084, "band_gap_with_spin_orbit_eV": 0.0, "states_at_fermi_level_with_spin_orbit_per_eV_per_atom": 0.22, "dimensions_of_bonding": 3, "is_polar": false, "nearest_neighbours_Å": {"Au–Zn": 2.58, "Ag–Zn": 2.59, "Zn–Zn": 2.63}, "neighbours": {"Ag": "5 Zn (1 at 2.59, 2 at 2.71 and 2 at 2.73 Å), 2 Ag at 2.79 Å and 4 Au at 3.06 Å", "Au1": "8 Zn (4 at 2.58 and 4 at 2.72 Å) and 2 Au at 2.79 Å", "Au2": "6 Zn (2 at 2.74, 2 at 2.75 and 2 at 2.81 Å), 2 Au at 2.79 Å and 4 Ag at 3.06 Å", "Zn1": "4 Au at 2.58 Å and 10 Zn (2 at 2.79 and 8 at 3.15 to 3.31 Å)", "Zn2": "1 Ag at 2.59 Å, 4 Zn (2 at 2.63 and 2 at 2.79 Å) and 6 Au (2 at 2.74, 2 at 2.75 and 2 at 2.81 Å)", "Zn3": "8 Zn (4 at 2.66, 2 at 2.79 and 2 at 3.31 Å) and 2 Ag at 2.73 Å", "Zn4": "8 Zn (6 at 2.66 to 2.79 and 2 at 3.15 to 3.22 Å), 2 Ag at 2.71 Å and 2 Au at 2.72 Å [anticuboctahedron]"}, "lowest_mixture_of_other_formulas": [{"formula": "AgAuZn2", "space_group": "Fm-3m", "share_of_atoms": 0.667, "formation_energy_eV_per_atom": -0.158, "structure_is_from": "the Materials Project"}, {"formula": "AuZn3", "space_group": "Pm-3n", "share_of_atoms": 0.333, "formation_energy_eV_per_atom": -0.18, "structure_is_from": "the Materials Project"}], "energy_above_that_mixture_meV_per_atom": 90}, "structure": {"cell": {"a": 4.335, "b": 2.791, "c": 16.135, "beta": 97.32}, "sites": [["Ag", "2m", 0.1498, 0, 0.2914], ["Au", "1a", 0, 0, 0], ["Au", "2n", 0.3006, 0.5, 0.6057], ["Zn", "1e", 0.5, 0.5, 0], ["Zn", "2m", 0.2279, 0, 0.4534], ["Zn", "2m", 0.3995, 0, 0.8124], ["Zn", "2n", 0.0805, 0.5, 0.1459]], "relaxed_in": "r²SCAN", "before_relaxation": {"source": "a calculated one from the Alexandria database", "space_group": "P2/m", "cell": {"a": 4.413, "b": 2.842, "c": 16.156, "beta": 97}, "sites": [["Ag", "2m", 0.163, 0, 0.2913], ["Au", "1a", 0, 0, 0], ["Au", "2n", 0.2957, 0.5, 0.607], ["Zn", "1e", 0.5, 0.5, 0], ["Zn", "2m", 0.2298, 0, 0.4539], ["Zn", "2m", 0.3797, 0, 0.8126], ["Zn", "2n", 0.1042, 0.5, 0.1458]]}}, "notes_on_the_results": {"notes": ["No lower state came from starting with parallel spins."]}, "run_times": {"relaxation_and_ground_state": ["The learned potential PET-MAD, first guess at the structure, which DFT may not use (12 atoms): 13 s on 4 vCPUs (AMD EPYC).", "r²SCAN single point, 2 runs (12 atoms): 23 s (160 k-points, light settings) and 25 s (48 k-points, spin-polarised) on 4 vCPUs (Intel Xeon).", "r²SCAN single point, 3 runs (12 atoms): from 9 s (450 k-points) to 25 s (160 k-points, spin-polarised, light settings) on 16 vCPUs, summing to 48 s.", "r²SCAN relaxation, 2 runs (12 atoms): 29 s (196 k-points, 7 steps) and 74 s (450 k-points, 9 steps) on 16 vCPUs (Intel Xeon).", "r²SCAN single point with band energies (12 atoms, 224 k-points, bands at 332 k-points): 26 s on 16 vCPUs (Intel Xeon).", "r²SCAN single point with density of states (12 atoms, 120 k-points, 960-point k-mesh for the density of states): 19 s on 16 vCPUs (Intel Xeon).", "r²SCAN+SOC single point with density of states (12 atoms, 120 k-points, 960-point k-mesh for the density of states): 1.7 min on 16 vCPUs (Intel Xeon).", "Together these used 84 vCPU-minutes."]}}